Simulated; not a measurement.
{"series": "The ions of MH2(NMe2)2, in the gas", "what_changes": "the central atom, M", "about": "These values are gathered from the members' own records, and the series may have further members that aren't given here. A pair of members is compared in the methods that have both. The methods disagree on it if two put it in opposite orders, each by more than any stated margin, and it's otherwise too close to tell if one is within that margin. Signs are counted likewise. A percentage is null where the mean size is within the margin. Agreement between methods doesn't show that they're right.", "quantities": [{"quantity": "the vertical ionisation energy, in eV", "methods_and_checks": ["Single points in PySCF, in a triple-zeta basis with diffuse functions (quadruple zeta for CCSD(T)), on ωB97X-D3(BJ) structures, with a shared spin–orbit shift and, unless the value is vertical, zero-point energy. A member may never have been made. The check that follows covers only the members that are marked as within it. On 58 measured vertical ionisation energies of main-group molecules (all closed-shell, and mostly halides, hydrides and organics), ωB97M-V is off by a mean of 0.14 eV (1.3%), which passes the limit of 3% that was set beforehand, as do its trends."], "members": [{"member": "SiH2(NMe2)2", "ωB97M-V": 8.29, "PBE0-D3(BJ)": 7.91, "r²SCAN-D4": 7.65, "B2GP-PLYP-D3(BJ)": 8.28, "CCSD(T)": 8.37}, {"member": "GeH2(NMe2)2", "ωB97M-V": 8.11, "PBE0-D3(BJ)": 7.7, "r²SCAN-D4": 7.44, "B2GP-PLYP-D3(BJ)": 8.1, "CCSD(T)": 8.16}, {"member": "SnH2(NMe2)2", "ωB97M-V": 7.91, "PBE0-D3(BJ)": 7.5, "r²SCAN-D4": 7.23, "B2GP-PLYP-D3(BJ)": 7.89, "CCSD(T)": 7.96}], "agreement": {"margin": 0.05, "all methods": {"on_each_member's_sign": {"agree": 3, "disagree": 0}, "on_each_pair's_order": {"agree": 3, "disagree": 0}}, "PBE0-D3(BJ) against ωB97M-V": {"on_each_member's_sign": {"agree": 3, "disagree": 0}, "on_each_pair's_order": {"agree": 3, "disagree": 0}, "mean_difference": -0.4, "mean_absolute_difference_as_percent_of_the_mean_size": 4.9, "mean_absolute_difference_in_changes_between_members_as_percent_of_their_mean_size": 7.9}, "r²SCAN-D4 against ωB97M-V": {"on_each_member's_sign": {"agree": 3, "disagree": 0}, "on_each_pair's_order": {"agree": 3, "disagree": 0}, "mean_difference": -0.663, "mean_absolute_difference_as_percent_of_the_mean_size": 8.2, "mean_absolute_difference_in_changes_between_members_as_percent_of_their_mean_size": 10.5}, "B2GP-PLYP-D3(BJ) against ωB97M-V": {"on_each_member's_sign": {"agree": 3, "disagree": 0}, "on_each_pair's_order": {"agree": 3, "disagree": 0}, "mean_difference": -0.0133, "mean_absolute_difference_as_percent_of_the_mean_size": 0.2, "mean_absolute_difference_in_changes_between_members_as_percent_of_their_mean_size": 2.6}, "CCSD(T) against ωB97M-V": {"on_each_member's_sign": {"agree": 3, "disagree": 0}, "on_each_pair's_order": {"agree": 3, "disagree": 0}, "mean_difference": 0.06, "mean_absolute_difference_as_percent_of_the_mean_size": 0.7, "mean_absolute_difference_in_changes_between_members_as_percent_of_their_mean_size": 7.9}}}, {"quantity": "the adiabatic ionisation energy, in eV", "methods_and_checks": ["Single points in PySCF, in a triple-zeta basis with diffuse functions (quadruple zeta for CCSD(T)), on ωB97X-D3(BJ) structures, with a shared spin–orbit shift and, unless the value is vertical, zero-point energy. A member may never have been made. Each ion has the lowest form that any start reached. Other isomers weren't searched for, and may lie lower. The check that follows covers only the members that are marked as within it. On 34 measured adiabatic ionisation energies of main-group molecules (mostly small hydrides, halides and alkyls, and none of Ga, In, Sn or Zn), ωB97M-V is off by a mean of 0.16 eV (1.6%), which passes the limit of 3% that was set beforehand, as do its trends."], "members": [{"member": "SiH2(NMe2)2", "ωB97M-V": 7.69, "PBE0-D3(BJ)": 7.39, "r²SCAN-D4": 7.18, "B2GP-PLYP-D3(BJ)": 7.53, "CCSD(T)": 7.69}, {"member": "GeH2(NMe2)2", "ωB97M-V": 7.42, "PBE0-D3(BJ)": 7.28, "r²SCAN-D4": 7.19, "B2GP-PLYP-D3(BJ)": 7.4, "CCSD(T)": 7.51}, {"member": "SnH2(NMe2)2", "ωB97M-V": 7.21, "PBE0-D3(BJ)": 7.06, "r²SCAN-D4": 6.98, "B2GP-PLYP-D3(BJ)": 7.19, "CCSD(T)": 7.3}], "agreement": {"margin": 0.05, "all methods": {"on_each_member's_sign": {"agree": 3, "disagree": 0}, "on_each_pair's_order": {"agree": 2, "disagree": 0, "too_close_to_tell": 1}}, "PBE0-D3(BJ) against ωB97M-V": {"on_each_member's_sign": {"agree": 3, "disagree": 0}, "on_each_pair's_order": {"agree": 3, "disagree": 0}, "mean_difference": -0.197, "mean_absolute_difference_as_percent_of_the_mean_size": 2.6, "mean_absolute_difference_in_changes_between_members_as_percent_of_their_mean_size": 33.3}, "r²SCAN-D4 against ωB97M-V": {"on_each_member's_sign": {"agree": 3, "disagree": 0}, "on_each_pair's_order": {"agree": 2, "disagree": 0, "too_close_to_tell": 1}, "mean_difference": -0.323, "mean_absolute_difference_as_percent_of_the_mean_size": 4.3, "mean_absolute_difference_in_changes_between_members_as_percent_of_their_mean_size": 58.3}, "B2GP-PLYP-D3(BJ) against ωB97M-V": {"on_each_member's_sign": {"agree": 3, "disagree": 0}, "on_each_pair's_order": {"agree": 3, "disagree": 0}, "mean_difference": -0.0667, "mean_absolute_difference_as_percent_of_the_mean_size": 0.9, "mean_absolute_difference_in_changes_between_members_as_percent_of_their_mean_size": 29.2}, "CCSD(T) against ωB97M-V": {"on_each_member's_sign": {"agree": 3, "disagree": 0}, "on_each_pair's_order": {"agree": 3, "disagree": 0}, "mean_difference": 0.06, "mean_absolute_difference_as_percent_of_the_mean_size": 0.8, "mean_absolute_difference_in_changes_between_members_as_percent_of_their_mean_size": 18.7}}}, {"quantity": "the peak of the total cross section for ionisation by electrons, in Å²", "methods_and_checks": ["The binary-encounter-Bethe (BEB) model, on PySCF's Hartree–Fock orbitals with its threshold moved to DFT's ionisation energy, or on G₀W₀'s levels from ωB97X-D3(BJ). Both have core potentials beyond Ne. On 13 measured peak cross sections of main-group molecules (etchants, CO2 and halides of Si, Ga, Ge and Sn), BEB on Hartree–Fock's levels is off by a mean of 1.54 Å² (20.6%), and it misses the limits that were set beforehand (20% in values, 50% in their differences, and 85% of those with the right sign). On those 13, BEB on G₀W₀'s levels is off by 22.7%, and misses the limits too. On 7 more (alcohols, oxides of nitrogen and C2H2), which are too few to judge, the two are off by 12.5% and 20.6%, or 16.1% and 19.5% with a rough value for SiMe4."], "members": [{"member": "SiH2(NMe2)2", "BEB on Hartree–Fock's levels": 19.1, "BEB on G₀W₀'s levels": 21.2}, {"member": "GeH2(NMe2)2", "BEB on Hartree–Fock's levels": 19.4, "BEB on G₀W₀'s levels": 21.6}, {"member": "SnH2(NMe2)2", "BEB on Hartree–Fock's levels": 20.1, "BEB on G₀W₀'s levels": 22.4}], "agreement": {"BEB on G₀W₀'s levels against BEB on Hartree–Fock's levels": {"on_each_member's_sign": {"agree": 3, "disagree": 0}, "on_each_pair's_order": {"agree": 3, "disagree": 0}, "mean_difference": 2.2, "mean_absolute_difference_as_percent_of_the_mean_size": 11.3, "mean_absolute_difference_in_changes_between_members_as_percent_of_their_mean_size": 20.0}}}, {"quantity": "the mean static electronic polarisability, in Å³", "methods_and_checks": ["ωB97M-V without its VV10 term, in PySCF, with all electrons in x2c-TZVPPall and diffuse functions. The polarisability is the electronic part alone, from the dipole in small static fields. The check that follows covers only the members that are marked as within it. On 16 measured polarisabilities (of hydrides, halides, three metallocenes and OsO4), ωB97M-V is off by a mean of 0.31 Å³ (3.6%), which passes the limit of 6% that was set beforehand, as do its trends."], "members": [{"member": "SiH2(NMe2)2", "ωB97M-V": 14.3}, {"member": "GeH2(NMe2)2", "ωB97M-V": 15.2}, {"member": "SnH2(NMe2)2", "ωB97M-V": 16.5}]}]}